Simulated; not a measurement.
{"formula": "AlV3O6", "space_group": "C2", "property": "orbital make-up of the electronic states", "method": {"name": "r²SCAN+U (U = 1 eV on V), with Löwdin's projections of the states", "program": "our DFT code", "known_error": "In our tests on eleven compounds of Cr to Ni, VASP's U, which acts on other orbitals than our DFT code's, gave the d states 1 to 9 points more of the valence edge, in one made the lowest empty state another band's, and moved the d states' centre up by up to 0.4 eV and the anion's p down by up to 0.6 in the five where those were compared, while another choice of orbitals often changes a share by 10 to 60% of itself."}, "notes": ["Our DFT code projects the states on free atoms' orbitals, made orthogonal by Löwdin's method, and our own script averages over energy, so counts and shares are approximate.", "A shell's centre is the mean energy of the middle 80% of its filled states, over all its element's atoms, and its marks are the means around their 10% and 90% points. Its count includes its share of the bonds, so a formally empty shell has one too.", "What a shell has below the lowest energy that is counted, as in the 2s bands of N, O and F, is left out, so its count can be short.", "Energies are from the valence-band top, and states are counted down to −12 eV. A shell may have gaps between its marks, so its centre is a mean and needn't be a level. Weight in a distant band can pull a mark far out, and the centre too.", "The U lowers the filled states of the shell that it acts on and raises the empty ones, so these figures depend on its size.", "The shares of the highest filled and the lowest empty state are means over any states that are degenerate with them. Those within 0.3 eV can differ, since a flatter band nearby can outweigh that state.", "The rest of the states lies in shells that aren't named, such as most elements' outer s, or in no orbital, as between the atoms. Most metals' empty p shells aren't projected on, so their neighbours' counts and shares take in part of that weight.", "The remaining notes are on the crystal's structure and ground state.", "In our tests on oxides, the gap in r²SCAN with a U missed measured ones by 0.5 eV on average, and was about as often too wide as too narrow.", "r²SCAN+U can choose the wrong magnetic order, or give one to a crystal that really has none.", "With a U, an order of the d orbitals can distort a crystal far more than it really does."], "caution": "The crystal's structure or ground state is in some doubt; see the notes after the results.", "structure": {"cell": {"a": 10.132, "b": 5.845, "c": 14.361, "beta": 90.18}, "sites": [["Al", "4c", 0.0012, 0, 0.1281], ["Al", "4c", 0.1672, 0.4923, 0.4546], ["V", "2a", 0, 0.4973, 0], ["V", "2b", 0, 0.9888, 0.5], ["V", "4c", 0.0867, 0.2508, 0.667], ["V", "4c", 0.0886, 0.7361, 0.669], ["V", "4c", 0.1656, 0.5052, 0.8279], ["V", "4c", 0.1663, 0.9923, 0.3325], ["V", "4c", 0.2499, 0.2486, 0.9987], ["O", "4c", 0.0024, 0.995, 0.253], ["O", "4c", 0.0146, 0.4923, 0.7398], ["O", "4c", 0.0783, 0.7428, 0.4186], ["O", "4c", 0.08, 0.2369, 0.4182], ["O", "4c", 0.0828, 0.747, 0.9138], ["O", "4c", 0.0837, 0.2503, 0.9138], ["O", "4c", 0.1654, 0.9929, 0.5846], ["O", "4c", 0.1668, 0.4974, 0.063], ["O", "4c", 0.1674, 0.999, 0.0848], ["O", "4c", 0.1735, 0.4935, 0.5792], ["O", "4c", 0.2416, 0.2765, 0.7409], ["O", "4c", 0.2425, 0.724, 0.7434]], "relaxed_in": "r²SCAN+U (U = 1 eV on V)", "starting_structure": "a calculated one from the Materials Project"}, "values": {"filled_shells": {"Al 3p": {"electrons_per_atom": 0.6, "centre_eV": -6.49, "lower_mark_eV": -7.6, "upper_mark_eV": -4.2}, "V 3d": {"electrons_per_atom": 3.2, "centre_eV": -2.88, "lower_mark_eV": -6.5, "upper_mark_eV": -0.5}, "O 2p": {"electrons_per_atom": 5.0, "centre_eV": -5.08, "lower_mark_eV": -7.1, "upper_mark_eV": -3.2}}, "shares_within_0.3_eV_of_the_valence_band_top_percent": {"V 3d": 80, "O 2p": 19, "the rest": 1}, "shares_within_0.3_eV_of_the_conduction_band_bottom_percent": {"V 3d": 86, "O 2p": 12, "Al 3p": 1, "the rest": 1}, "shares_of_the_highest_filled_state_percent": {"V 3d": 91, "O 2p": 9}, "shares_of_the_lowest_empty_state_percent": {"V 3d": 86, "O 2p": 11, "Al 3p": 1, "the rest": 2}, "other_spins_edge_below_the_valence_band_top_eV": 0.33, "other_spins_edge_above_the_conduction_band_bottom_eV": 0.79, "top_and_bottom_have_opposite_spins": false}, "ground_state": {"method": "r²SCAN+U", "program": "our DFT code", "energy_above_hull_meV_per_atom": 76, "magnetic_order": "ferrimagnetic", "kind_of_order_is_decided_in_this_method": false}, "notes_on_the_results": {"notes": ["The remaining notes are on the crystal's structure and ground state.", "The crystal's relaxation began in space group P-3m1 with 40 atoms in the primitive cell, and didn't keep that symmetry.", "The magnetic order is undecided, since the lowest states are too close to rank with confidence.", "The gap depends on the order: in r²SCAN+U and on the same k-points, another state, with a net moment of 1.0 μB per formula unit, has a gap that is 0.06 eV wider.", "The electrons with a U may settle in several states, and this is the lowest that a search found in this cell."]}, "run_times": {"this_property": ["Our DFT code, r²SCAN+U single point with density of states (40 atoms, 108 k-points, 484-point k-mesh for the density of states, spin-polarised): 15 min on 16 vCPUs (AMD EPYC)."]}}